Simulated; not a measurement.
{"formula": "Ba3In2OsO9", "space_group": "Immm", "property": "relaxed structure and formation energy", "method": {"name": "r²SCAN", "program": "dft", "known_error": "On oxides and halides in our tests, it missed measured formation enthalpies by 0.07 eV per atom and volumes by 1% on average. Its competing phases and elements may have used any of our builds. Put on one zero, their energies agreed within 0.13 meV per atom in nine of ten, but about one magnetic run in fifty ended in another state."}, "notes": ["A learned potential took the relaxation's first steps, and DFT finished it. No distortion of lower symmetry was looked for, except any that an order of spins or orbitals brings, so the crystal may be unstable against one.", "The values with spin–orbit coupling rest on a further run, with no atom moved and the spins started along c. All the others leave it out.", "The hull is built from a list of measured and predicted phases of these elements, in the same method. Most of those were relaxed by a learned potential and then loosely by DFT, which in a few left the potential's cell as it was.", "In our tests the cohesive energies of 22 transition metals missed by 0.4 eV per atom on average, and a compound carries its elements' errors in proportion.", "The states at the Fermi level are averaged over about 0.1 eV.", "A label such as Ba1 counts that element's sites, in the structure's order.", "The formation energy is relative to bcc Ba, tetragonal In, hcp Os and O₂ molecules.", "Our list of phases has no other structure of this formula, so none was compared.", "Without a U, r²SCAN can turn an insulating oxide or halide with moments into a metal.", "The magnetic orders were compared without spin–orbit coupling, which is strong on Os, and can change which is lowest.", "r²SCAN can give a metal moments that are too large, or that the real one lacks, and can choose the wrong order."], "caution": "Some of these results are doubtful; see the notes after them.", "structure": {"cell": {"a": 5.887, "b": 8.304, "c": 17.664}, "sites": [["Ba", "4g", 0, 0.2379, 0], ["Ba", "8l", 0, 0.2561, 0.3379], ["In", "2b", 0, 0.5, 0.5], ["In", "2c", 0.5, 0.5, 0], ["In", "4i", 0, 0, 0.1691], ["Os", "4j", 0.5, 0, 0.3321], ["O", "4h", 0, 0.2419, 0.5], ["O", "8l", 0, 0.2695, 0.1702], ["O", "8m", 0.2498, 0, 0.087], ["O", "8m", 0.2617, 0, 0.2556], ["O", "8m", 0.2684, 0, 0.4087]], "relaxed_in": "r²SCAN", "before_relaxation": {"source": "a guess, made by putting other elements into another crystal's structure, and relaxing or resizing it with learned potentials", "space_group": "Immm", "cell": {"a": 5.873, "b": 8.295, "c": 17.629}, "sites": [["Ba", "4g", 0, 0.2399, 0], ["Ba", "8l", 0, 0.2556, 0.337], ["In", "2b", 0, 0.5, 0.5], ["In", "2c", 0.5, 0.5, 0], ["In", "4i", 0, 0, 0.169], ["Os", "4j", 0.5, 0, 0.3324], ["O", "4h", 0, 0.2419, 0.5], ["O", "8l", 0, 0.2688, 0.1702], ["O", "8m", 0.2499, 0, 0.0871], ["O", "8m", 0.2634, 0, 0.2555], ["O", "8m", 0.2696, 0, 0.4094]]}}, "values": {"formation_energy_eV_per_atom": -2.233, "energy_above_hull_meV_per_atom": 0, "cohesive_energy_eV_per_atom": 5.21, "band_gap_eV": 0.0, "states_at_fermi_level_per_eV_per_atom": 0.34, "unenhanced_sommerfeld_coefficient_mJ_per_K2_per_mol_of_atoms": 0.8, "density_g_per_cm3": 7.51, "volume_Å3_per_atom": 14.39, "magnetic_order": "ferromagnetic", "kind_of_order_is_decided_in_this_method": false, "net_moment_μB_per_formula_unit": 2.0, "formation_energy_with_spin_orbit_eV_per_atom": -2.237, "band_gap_with_spin_orbit_eV": 0.0, "states_at_fermi_level_with_spin_orbit_per_eV_per_atom": 0.17, "dimensions_of_bonding": 3, "is_polar": false, "nearest_neighbours_Å": {"Os–O": 1.91, "In–O": 2.01, "Ba–O": 2.83}, "neighbours": {"Ba1": "12 O at 2.90 to 3.03 Å [BaO₁₂ cuboctahedron]", "Ba2": "12 O at 2.83 to 3.00 Å [BaO₁₂ cuboctahedron]", "In1 and In3": "6 O at 2.06 to 2.24 Å [InO₆ octahedron]", "In2": "6 O (2 at 2.01 and 4 at 2.26 Å, the nearest two 180° apart)", "Os": "6 O (2 at 1.91, 2 at 1.92 and 2 at 1.95 Å) [OsO₆ octahedron]", "O1 and O3": "2 In at 2.01 to 2.14 Å (178 to 180° apart) and 4 Ba at 2.83 to 2.95 Å", "O2, O4 and O5": "1 Os at 1.91 to 1.95 Å, 1 In at 2.17 to 2.26 Å (Os–O–In 178 to 179°) and 4 Ba at 2.93 to 3.03 Å"}, "shortest_distances_of_other_pairs_Å": {"Ba–In": 3.51, "Ba–Os": 3.62, "Ba–Ba": 3.95}, "lowest_mixture_of_other_formulas": [{"formula": "Ba11Os4O24", "space_group": "I4_1/a", "share_of_atoms": 0.433, "formation_energy_eV_per_atom": -2.364, "structure_is_from": "the Materials Project"}, {"formula": "BaIn2O4", "space_group": "P2_1/m", "share_of_atoms": 0.233, "formation_energy_eV_per_atom": -2.17, "structure_is_from": "OQMD"}, {"formula": "Ba2InOsO6", "space_group": "Fm-3m", "share_of_atoms": 0.222, "formation_energy_eV_per_atom": -2.227, "structure_is_from": "the Materials Project"}, {"formula": "In2O3", "space_group": "Ia-3", "share_of_atoms": 0.111, "formation_energy_eV_per_atom": -1.851, "structure_is_from": "the Materials Project"}], "energy_above_that_mixture_meV_per_atom": -1}, "notes_on_the_results": {"notes": ["Through its 12 O, Ba1 shares faces with 6 Ba, 6 In and 2 Os, and corners with 12 Ba. Through its 12 O, Ba2 shares faces with 6 Ba, 5 In and 3 Os, and corners with 12 Ba. Through its 6 O, In1 shares faces with 8 Ba, and corners with 6 In (In–O–In 178 to 180°). Through their 6 O, In2 and In3 each share faces with 8 Ba, and corners with 2 In (In–O–In 178 to 180°) and 4 Os. Through its 6 O, Os shares faces with 8 Ba, and corners with 6 In.", "The relaxed crystal is itself among the listed phases, one built by analogy with a form of Ba₃In₂WO₉.", "The magnetic order is undecided, since the lowest states are too close to rank with confidence.", "The gap depends on the order: in r²SCAN and on the same k-points, another state, with opposed spins and no net moment, has a gap of 0.21 eV.", "Its Fermi level lies about 0.3 eV below a gap of about 0.5 eV, with 2 holes between them for every 30 atoms.", "With spin–orbit coupling any gap is at most 0.05 eV."]}, "run_times": {"relaxation_and_ground_state": ["The learned potential PET-MAD, first guess at the structure, which DFT may not use (30 atoms): 10 s on 4 vCPUs (AMD EPYC).", "r²SCAN single point, 2 runs (30 atoms): 28 s (48 k-points, light settings) and 48 s (24 k-points, spin-polarised) on 4 vCPUs (Intel Xeon).", "r²SCAN single point, 15 runs (spin-polarised): from 11 s (30 atoms, 48 k-points, light settings) to 1.9 min (120 atoms, 20 k-points, light settings) on 16 vCPUs, summing to 11 min.", "r²SCAN relaxation, 2 runs (spin-polarised, 6 steps): 69 s (60 atoms, 30 k-points) and 72 s (30 atoms, 120 k-points) on 16 vCPUs (Intel Xeon).", "r²SCAN single point with band energies, 2 runs (30 atoms, 240 k-points, spin-polarised): 2.0 min (bands at 108 k-points) and 2.5 min (bands at 19 k-points) on 16 vCPUs (Intel Xeon).", "r²SCAN single point with density of states (30 atoms, 48 k-points, 384-point k-mesh for the density of states, spin-polarised): 67 s on 16 vCPUs (Intel Xeon).", "r²SCAN+SOC single point with density of states (30 atoms, 48 k-points, 384-point k-mesh for the density of states): 20 min on 16 vCPUs (Intel Xeon).", "r²SCAN+SOC single point with band energies, 2 runs (30 atoms, 48 k-points): 1.8 min (bands at 18 k-points) and 2.2 min (with a search for the band edges over many further k-points) on 16 vCPUs (Intel Xeon).", "Together these used 11 vCPU-hours."]}}